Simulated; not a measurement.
{"formula": "Sr2VO(PO4)2", "space_group": "Cc", "property": "band gap and magnetic moments under pressure", "method": {"name": "r²SCAN+U (U = 1 eV on V), from cells of slightly less and more volume with the shape and atoms relaxed, at 0 K", "program": "dft", "known_error": "In our tests of r²SCAN on nine mostly stiff crystals without moments, the gap's dE/d ln V was on average 1.0 eV from the measured one and its dE/dP 7 meV per GPa, though a soft crystal's error per GPa can be many times that, and those tests say nothing of a magnet's slopes."}, "notes": ["The remaining notes are on the crystal's structure and ground state.", "r²SCAN+U can choose the wrong magnetic order, or give one to a crystal that really has none.", "A U can give moments to a compound with one d electron that really has none, as it does the metal SrVO₃, and VO₂, whose ions really pair."], "caution": "The crystal's structure or ground state is in some doubt; see the notes after the results.", "values": {"gap_slope_with_pressure_meV_per_GPa": -36.1, "gap_slope_with_log_volume_eV": 3.75, "least_direct_gap_slope_with_log_volume_eV": 3.9, "log_moment_slope_with_log_volume": 0.33, "hydrostatic_bulk_modulus_GPa": 104}, "structure": {"cell": {"a": 7.361, "b": 15.831, "c": 6.732, "beta": 120.66}, "sites": [["Sr", "4a", 0, 0.042, 0], ["Sr", "4a", 0.0019, 0.3756, 0.4988], ["V", "4a", 0.2283, 0.2453, 0.2283], ["P", "4a", 0.0019, 0.1638, 0.5028], ["P", "4a", 0.0027, 0.4221, 0.0016], ["O", "4a", 0.0033, 0.2095, 0.0089], ["O", "4a", 0.1093, 0.1075, 0.7177], ["O", "4a", 0.1265, 0.3629, 0.217], ["O", "4a", 0.1607, 0.2227, 0.4806], ["O", "4a", 0.1652, 0.4765, 0.9871], ["O", "4a", 0.3389, 0.0251, 0.518], ["O", "4a", 0.3468, 0.275, 0.0242], ["O", "4a", 0.3824, 0.1365, 0.285], ["O", "4a", 0.3921, 0.3927, 0.7886]], "relaxed_in": "r²SCAN+U (U = 1 eV on V)", "starting_structure": "a calculated one from the Materials Project"}, "ground_state": {"method": "r²SCAN+U", "program": "dft", "energy_above_hull_meV_per_atom": 0, "band_gap_eV": 1.41, "magnetic_order": "ferromagnetic", "kind_of_order_is_decided_in_this_method": false}, "notes_on_the_results": {"notes": ["With 2% less and more volume (steps of 0.02 in ln V), and the shape and atoms relaxed, in the same magnetic order, the pressure changes by +2.19 and −1.96 GPa, which is a bulk modulus of 104 GPa. Each 1% of volume changes a by 0.24%, b by 0.24% and c by 0.44%, and the angles too.", "The r²SCAN+U gap changes by −77 meV when squeezed and by +73 meV when stretched, so dE/d ln V is 3.75 eV and dE/dP is −36.1 meV per GPa.", "The least direct gap changes by −78 meV when squeezed and by +78 meV when stretched, so its dE/d ln V is 3.90 eV and its dE/dP is −37.6 meV per GPa.", "The integral of the spin density's size, which is 0.09 μB per atom, changes by −0.66% when squeezed and by +0.66% when stretched, so d ln m/d ln V is 0.33. The net moment doesn't change.", "The remaining notes are on the crystal's structure and ground state.", "The magnetic order is undecided, since the lowest states are too close to rank with confidence.", "The gap depends on the order: in r²SCAN+U and on the same k-points, another state, with opposed spins and no net moment, has a gap that is 0.11 eV wider."]}, "run_times": {"this_property": ["r²SCAN+U relaxation in a fixed cell, 7 runs (28 atoms, 120 k-points, spin-polarised): from 52 s (1 step) to 2.4 min (7 steps) on 16 vCPUs (AMD EPYC), summing to 13 min.", "r²SCAN+U single point with band energies, 3 runs (28 atoms, 120 k-points, spin-polarised): from 62 s (bands at 60 k-points) to 66 s (bands at 50 k-points) on 16 vCPUs (AMD EPYC), summing to 3.2 min.", "Together these used 4.2 vCPU-hours."]}}